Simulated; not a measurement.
{"formula": "ZrNF", "space_group": "P2_1/c", "property": "band gap under pressure", "method": {"name": "r²SCAN, from cells of slightly less and more volume with the shape and atoms relaxed, at 0 K", "program": "dft", "known_error": "In our tests of r²SCAN on nine mostly stiff crystals without moments, the gap's dE/d ln V was on average 1.0 eV from the measured one and its dE/dP 7 meV per GPa, though a soft crystal's error per GPa can be many times that."}, "notes": ["The remaining notes are on the crystal's structure and ground state.", "The gap in r²SCAN is typically 20 to 30% too narrow, by our tests."], "values": {"gap_slope_with_pressure_meV_per_GPa": 7.2, "gap_slope_with_log_volume_eV": -1.14, "least_direct_gap_slope_with_log_volume_eV": -1.66, "hydrostatic_bulk_modulus_GPa": 157}, "structure": {"cell": {"a": 5.376, "b": 5.323, "c": 5.395, "beta": 99.98}, "sites": [["Zr", "4e", 0.1796, 0.0214, 0.2848], ["N", "4e", 0.0374, 0.7473, 0.5092], ["F", "4e", 0.4508, 0.1708, 0.6591]], "relaxed_in": "r²SCAN", "starting_structure": "a calculated one from the Materials Project"}, "ground_state": {"method": "r²SCAN", "program": "dft", "energy_above_hull_meV_per_atom": 0, "band_gap_eV": 2.57, "magnetic_order": "none"}, "notes_on_the_results": {"notes": ["With 2% less and more volume (steps of 0.02 in ln V), and the shape and atoms relaxed, the pressure changes by +3.42 and −2.88 GPa, which is a bulk modulus of 157 GPa. Each 1% of volume changes a by 0.49%, b by 0.31% and c by 0.29%, and the angles too.", "The r²SCAN gap changes by +19 meV when squeezed and by −27 meV when stretched, so dE/d ln V is −1.14 eV and dE/dP is 7.2 meV per GPa.", "The least direct gap changes by +32 meV when squeezed and by −34 meV when stretched, so its dE/d ln V is −1.66 eV and its dE/dP is 10.5 meV per GPa."]}, "run_times": {"this_property": ["r²SCAN relaxation in a fixed cell, 7 runs (12 atoms, 240 k-points): from 11 s (2 steps) to 17 s (6 steps) on 16 vCPUs (AMD EPYC), summing to 1.8 min.", "r²SCAN single point with band energies, 3 runs (12 atoms, 72 k-points, bands at 82 k-points): 20 to 21 s each on 4 vCPUs (AMD EPYC), summing to 61 s.", "Together these used 32 vCPU-minutes."]}}